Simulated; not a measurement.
{"property": "core-level binding energies and their shifts (XPS)", "surface": "AlN(10-10), with one OH on each top Al and one H on each top N", "species": "The face's own top atoms, with nothing added.", "structure_from": "r²SCAN+rVV10 in our DFT code relaxed it.", "series": ["Core levels of AlN(10-10), changing how the surface is ended"], "slab": "The slab was cut from the bulk crystal, with 4 bilayers and the same ending on its back. That and the lowest 2 bilayers are held. The best arrangements from annealing with the learned potential PET-MAD-S were at most 0.01 eV lower in DFT. Here its cell has 48 Al, 48 N, 12 O and 24 H in all, on 0.93 nm². The clean face is metastable, as a rearranged form of a slab of 132 atoms lies about 1.3 eV lower in r²SCAN+rVV10.", "definition": "A binding energy is the energy that takes one electron out of that atom's core shell, with the other electrons relaxed and the nuclei held, as in the main line of an X-ray photoelectron spectrum (XPS). It counts from the clean face's vacuum level, with the substrate's own lines held where they are on the clean face, as spectra are aligned in practice. A measured spectrum counts from the sample's Fermi level, and so lies several eV lower, so it's the distances between the lines here, the substrate's included, that compare with one. A shift is this line less the other, so that a positive one is a higher binding energy. Its initial-state part is the change in the depth of the shell's Kohn–Sham level without a hole, and its final-state part is the rest, which is negative where the hole is better screened. Satellites, multiplets and vibrations are left out.", "method": "Plane-wave PAW DFT in VASP 6.6.1, in r²SCAN, HSE06 and PBEsol, all on that one structure, with a cutoff of 450 eV, real-space projectors, Gaussian smearing of 0.05 eV, the Γ point, and the Coulomb kernel cut off across the vacuum. The PAW files are Al_GW, N_GW, O and H. Each energy is the difference of two self-consistent total energies, with and without the hole (ΔSCF). The hole is spherical and has no spin, and the rest of the core is frozen. The runs have no spin. The electron leaves the slab. Our own classical correction turns the thin slab, with a hole in every cell, into a thick solid with one hole. It treats the hole as a charge in a layered dielectric (after Komsa and Pasquarello, Phys. Rev. Lett. 110, 095505, 2013), whose permittivity is the slab's own answer to a field in r²SCAN. With a hole the bands' fillings are held, with few or no empty bands, so VASP's warnings of too few bands and of their order are expected. The energy is minimised until a step gains under 3 meV, or for at most 16 steps (twice, if those still gain over 30), in PBEsol from the ground state's orbitals, and then in each other functional from the last one's. That aims at the state which grows out of the ground state, though where the hole pulls an empty level down, electrons can drift into it. Charges are Bader's, from critic2, and count the hole's own. They're only a rough guide to a shift, since a hole makes its atom's basin swell, and the border between two atoms of one element moves easily. A bond here is a distance within about 0.4 Å of the sum of two covalent radii.", "scale": "The calculation gives only differences, so each functional is made to match one measured line of each element, which no shift depends on: O 1s at 539.9 eV in H2O gas (as given by Ozaki et al., 2016); Al 2p3/2 at 72.7 eV from the Fermi level in aluminium (as given by Preobrajenski et al., 2021), with HSE06 made to match r²SCAN on AlCl3 gas instead; N 1s at 405.52 eV in NH3 gas (as given by Jana and Herbert, 2023). ", "known_errors": "Our lab check was on OH, water and small molecules on oxides, half of them on TiO₂. r²SCAN missed 14 measured shifts between two lines of one element in one sample by 0.30 eV on average, or 11% of their mean size (HSE06 by 0.31 eV and PBEsol by 0.29 eV), and by 1.1 at most, and had the right sign in 14 of the 14 of 0.2 eV or more. It missed 4 distances between lines of unlike elements by 0.34 eV on average, or 0.16% (HSE06 by 0.26 eV and PBEsol by 0.53 eV), and by 0.5 at most. That met our own marks. It had no case like this one, with such a species on this sort of substrate, so these values' errors may be larger. The scale of Al is set in a metallic crystal, and carries over to other materials less well. On such scales r²SCAN's binding energies of gases were off from measurements by -0.1 to +0.1 eV for Sn, -1.2 to -0.3 eV for Ti, -1.1 to -0.3 eV for Cr, +0.3 to +0.4 eV for Fe and +0.2 to +0.9 eV for Co (at most 0.3%), and no other element was tested. A distance between such a line and another element's has that error too, and shifts between like compounds should be surer. On the molecules by which we chose the PAW files, r²SCAN's shifts differed on average from those of all-electron PySCF, whose whole core relaxes, by 0.03 eV for O (2%; 8 molecules; 0.05 eV in the final-state part alone), 0.15 eV for Al (6%; 6 molecules; 0.09 eV in the final-state part alone) and 0.04 eV for N (1%; 8 molecules; 0.02 eV in the final-state part alone). In tests on a few insulators and semiconductors, a line moved by 0.03 eV on average and 0.16 at most with the holes twice as far apart, at the same coverage (21 holes, in PBEsol); by 0.03 eV on average and 0.10 at most with a thicker slab (9 holes, in PBEsol); by 0.01 eV on average and 0.08 at most with a finer k-mesh (15 holes, in PBEsol); by 0.03 eV on average and 0.13 at most with a cutoff of 600 eV and exact projectors (9 holes, in r²SCAN). Between our thin slabs of one compound, the distance of the substrate's own lines from each other varies by up to about 0.4 eV (0.7 in SrTiO₃). A line also depends on its structure: bonds 0.02 Å shorter moved one molecule's Hf 4f by 0.22 eV.", "substrate": {"about": "Its own lines are of a hole on one atom near the clean slab's middle, which is only 6 Å under its outermost atoms, moved by their initial-state shifts to the mean of that element's atoms there.", "binding_energy_eV": {"Al 2p3/2": {"r²SCAN": 78.35, "HSE06": 78.31, "PBEsol": 78.13}, "N 1s": {"r²SCAN": 401.78, "HSE06": 401.89, "PBEsol": 401.87}}, "electronic_permittivity_in_the_slab's_middle_in_r²SCAN": 4.1}, "lines": [{"line": "O 1s", "atom": "O1", "which_is": "O bonded to H and Al", "atoms_like_it_with_itself": 6, "bond_lengths_ang": {"H": [0.96], "Al": [1.74]}, "hydrogen_bonds": ["accepted from N, 2.23 Å from the H"], "height_over_the_clean_face's_outermost_heavy_atom_ang": 0.0, "binding_energy_eV": {"r²SCAN": 536.44, "HSE06": 536.41, "PBEsol": 536.41}, "in_r²SCAN": {"bader_charge_without_and_with_the_hole_e": [-1.46, -0.9], "correction_for_the_hole's_images_already_included_eV": 3.7}}, {"line": "Al 2p3/2", "atom": "Al2", "which_is": "Al bonded to O and 3 N", "atoms_like_it_with_itself": 6, "bond_lengths_ang": {"O": [1.73], "N": [1.89, 1.89, 1.9]}, "height_over_the_clean_face's_outermost_heavy_atom_ang": -1.6, "binding_energy_eV": {"r²SCAN": 78.5, "HSE06": 78.46, "PBEsol": 78.29}, "shifts": [{"from": "the substrate's own line", "eV": {"r²SCAN": 0.15, "HSE06": 0.16, "PBEsol": 0.16}, "initial-state_part_in_r²SCAN_eV": -0.28, "final-state_part_in_r²SCAN_eV": 0.43}], "in_r²SCAN": {"bader_charge_without_and_with_the_hole_e": [2.42, 2.77], "correction_for_the_hole's_images_already_included_eV": 3.47}}, {"line": "N 1s", "atom": "N3", "which_is": "N bonded to H and 3 Al", "atoms_like_it_with_itself": 6, "bond_lengths_ang": {"H": [1.03], "Al": [1.88, 1.88, 1.9]}, "hydrogen_bonds": ["donated to O, 2.23 Å from the H"], "height_over_the_clean_face's_outermost_heavy_atom_ang": -1.7, "binding_energy_eV": {"r²SCAN": 402.84, "HSE06": 402.93, "PBEsol": 402.85}, "shifts": [{"from": "the substrate's own line", "eV": {"r²SCAN": 1.06, "HSE06": 1.04, "PBEsol": 0.98}, "initial-state_part_in_r²SCAN_eV": 0.39, "final-state_part_in_r²SCAN_eV": 0.67}], "in_r²SCAN": {"bader_charge_without_and_with_the_hole_e": [-2.07, -1.61], "correction_for_the_hole's_images_already_included_eV": 3.45}}, {"line": "Al 2p3/2", "atom": "Al4", "which_is": "Al bonded to 4 N", "atoms_like_it_with_itself": 6, "bond_lengths_ang": {"N": [1.88, 1.88, 1.88, 1.88]}, "height_over_the_clean_face's_outermost_heavy_atom_ang": -2.6, "binding_energy_eV": {"r²SCAN": 78.54, "HSE06": 78.5, "PBEsol": 78.32}, "shifts": [{"from": "the substrate's own line", "eV": {"r²SCAN": 0.19, "HSE06": 0.19, "PBEsol": 0.19}, "initial-state_part_in_r²SCAN_eV": -0.04, "final-state_part_in_r²SCAN_eV": 0.23}], "in_r²SCAN": {"bader_charge_without_and_with_the_hole_e": [2.41, 2.72], "correction_for_the_hole's_images_already_included_eV": 3.37}}, {"line": "N 1s", "atom": "N5", "which_is": "N bonded to 4 Al", "atoms_like_it_with_itself": 6, "bond_lengths_ang": {"Al": [1.88, 1.88, 1.89, 1.89]}, "height_over_the_clean_face's_outermost_heavy_atom_ang": -2.6, "binding_energy_eV": {"r²SCAN": 401.86, "HSE06": 401.98, "PBEsol": 401.96}, "shifts": [{"from": "the substrate's own line", "eV": {"r²SCAN": 0.08, "HSE06": 0.08, "PBEsol": 0.09}, "initial-state_part_in_r²SCAN_eV": -0.11, "final-state_part_in_r²SCAN_eV": 0.19}], "in_r²SCAN": {"bader_charge_without_and_with_the_hole_e": [-2.4, -1.76], "correction_for_the_hole's_images_already_included_eV": 3.38}}], "agreement_of_the_functionals": {"shifts_whose_sign_they_agree_on": 3, "shifts_whose_sign_they_disagree_on": 0, "other_shifts_within_0.1_eV_of_zero_in_one_or_more": 1, "their_mean_span": "0.02 eV, or 6% of the shifts' mean size"}, "structure": {"about": "In Å, with z along the outward normal. The atoms with lines are numbered, and the slab's nearest atoms follow.", "cell_ang": [[10.556, 0.0, 0.0], [-4.685, 8.773, 0.0], [0.0, 0.0, 24.0]], "atoms": ["O1 0.00 0.00 0.00", "Al2 2.15 -3.82 -1.63", "N3 1.26 -2.15 -1.72", "Al4 1.93 -6.71 -2.57", "N5 3.78 -3.59 -2.55", "H 0.71 0.40 0.52", "H 1.06 -1.81 -0.77", "O 2.34 -4.39 0.00", "Al -0.20 0.56 -1.63", "Al 3.51 -3.07 -4.34", "N 2.22 -7.24 -4.35", "Al -0.41 -2.32 -2.57", "Al 2.33 -0.86 -2.57", "Al 4.67 -5.24 -2.57", "N 1.05 -5.05 -2.55", "N 3.60 -6.54 -1.72", "N 0.86 -8.00 -1.72", "Al 4.88 -2.36 -1.63", "H 3.05 -3.99 0.52", "H -2.04 -1.06 0.52", "H 3.40 -6.19 -0.77", "H 0.66 -7.66 -0.77", "N -1.30 -0.66 -2.55", "O 5.08 -2.92 0.00", "N 4.00 -0.69 -1.72", "Al 0.77 -4.53 -4.34", "N 1.44 0.80 -2.55", "Al -0.59 -5.29 -1.63", "N -0.12 -2.86 -4.35"]}, "run_times": ["the ground state of a slab in VASP, in PBEsol and then r²SCAN and then HSE06, with its answer to a field (132 atoms): 809 s on 16 vCPUs (AMD EPYC).", "a core hole of a slab in VASP, in PBEsol and then r²SCAN and then HSE06, 7 runs (132 atoms): 327 to 552 s each on 16 vCPUs (AMD EPYC, Intel Xeon)."]}